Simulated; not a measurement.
{"step": "SiF2* → SiF* + F*", "face": "NbSi₂(10-12)", "about": "Part of a network of reactions for the thermal atomic layer deposition of NbSi2 on itself. The slab was cut from the crystal at rev-vdW-DF2's lattice (a = 4.810, c = 6.607 Å), and is 7.6 Å thick, with its lowest 52% of atoms held and Si outermost. In rev-vdW-DF2 it had the lowest surface energy, by only 1 to 3%, of 24 endings of 6 low-index faces that aren't polar, each in its smallest cell, at chemical potentials midway between those of the film's equilibria with its two neighbouring solids. In rev-vdW-DF2's tests of this slab with Cl, CO and an adatom, a finer k-mesh than the energies' moved an energy of adsorption by up to 0.006 eV (0.5%), a wider cell (where the site was the same) by 0.01 eV (1.0%), and more held layers by 0.03 eV (2.5%), where the percentages are of those energies' mean size.", "method": "Plane-wave PAW DFT in our DFT code. rev-vdW-DF2 made the structures and vibrations, from starts that learned potentials proposed, and r²SCAN+rVV10, optB88-vdW and RPBE are single points on those structures. optB88-vdW is close kin to rev-vdW-DF2, so their agreement shows little, and RPBE has no dispersion, so it binds large fragments too weakly. A star marks what is adsorbed. Each fragment is alone in its cell on a clean face, where a film that grows is crowded and rough. Energies are electronic, with no zero-point energy unless they say so. The slab is Nb27Si60, with its lowest 45 atoms held, in a cell of 1.53 nm² by 22.5 Å, with a dipole correction. Its k-mesh is 2×2 shifted for structures and 3×3 shifted for energies, which are extrapolated from a Gaussian smearing of 0.2 eV. Each energy had a search for lower electronic states. rev-vdW-DF2's also tested for a magnet, and the other methods have spin only where it found one. Wavenumbers are with the slab held still, so by the reduced mass the stretch of a bond to one of its atoms is too low, by up to about half where that atom is much the lighter. Reactants and products are each at their lowest found, and apart, from runs that aren't among those timed here. Free molecules and solids were relaxed in rev-vdW-DF2 too, in cells and meshes of their own, and each method has one cutoff for them and the slab. Atoms count as bonded within 1.22 times the sum of their covalent radii plus 0.1 Å, and hollows of different stacking aren't told apart.", "search": "The learned potential PET-MAD began 18 scans and 40 guesses with the bonds half made, and refined the lowest, which it also tried at 24 other places. Another learned potential climbed from 32 copies of the lowest tops. DFT tried 3 of the lowest paths, and a lower one may exist. Moves between sites and conformers are taken to be faster than the step. One calculator jumped between all these structures, which is the likely cause of any warning on its trajectory's energy.", "known_errors": ["Against 15 barriers of small molecules on Ru, Rh, Ir and NiAl, derived from measurements (three are those of functionals that match molecular beams, one of them RPBE), the mean absolute error was 0.41 eV (46% of the mean size) in rev-vdW-DF2, 0.50 (55%) in r²SCAN+rVV10, 0.35 (39%) in optB88-vdW and 0.16 (18%) in RPBE. On average rev-vdW-DF2 put the 7 from the gas 0.56 eV (77%) too low, the 5 splittings on the surface 0.29 eV (31%) too low and the 3 recombinations 0.28 eV (22%) too high. In rev-vdW-DF2, 29 differences between them of over 0.2 eV (0.87 on average) were 58% off, and 86% had the right sign. So rev-vdW-DF2 missed our pass mark (0.2 eV and 25%, with differences under 50% off and 85% right in sign). RPBE met it. Trends between faces are barely tested. No measured case had a halogen, a precursor or a large ligand, or was on Mo or a silicide.", "A random 162 steps were searched again on PET-MAD alone, about three times as hard and from another seed. In rev-vdW-DF2 its top was over 0.1 eV lower (about 14% of a typical barrier) in 24, and that much higher in 11. Only 10 of the lower ones were converged saddles that lead to the products, and those were at most 0.5 eV lower.", "As a test of the program alone, VASP made r²SCAN+rVV10 single points on the same structures for 1099 steps of smaller fragments without spin. Its barriers differed from our DFT code's by a mean 0.004 eV (0.6% of their mean size), and by at most 0.03."], "outcome": "The top is a saddle that was converged on DFT's forces, with a negative curvature along its mode. DFT relaxations from its two sides gave the structures before and after it. Those could stop at 0.05 eV/Å, so either may be a shelf and no true minimum.", "top_above_the_reactants_eV": {"rev-vdW-DF2": 0.44, "r²SCAN+rVV10": 0.5, "optB88-vdW": 0.53, "RPBE": 0.6, "range": "0.16 eV, 31% of their mean size (0.09 eV without RPBE)"}, "top_above_the_free_molecule_eV": {"rev-vdW-DF2": -1.36, "r²SCAN+rVV10": -1.64, "optB88-vdW": -1.23, "RPBE": -0.78, "range": "0.86 eV, 69% of their mean size (0.41 eV without RPBE)", "signs": "agree"}, "reaction_energy_eV": {"rev-vdW-DF2": -0.26, "r²SCAN+rVV10": -0.33, "optB88-vdW": -0.16, "RPBE": -0.17, "range": "0.17 eV, 74% of their mean size (0.17 eV without RPBE)", "signs": "agree"}, "rates": {"about": "By transition-state theory, at kT/h over the highest in free energy of the top and the two sides, with no tunnelling, diffusion or count of equivalent paths. Where two fragments meet, a constant is per site, and is to be multiplied by both coverages. The adsorbate's atoms vibrate harmonically on a rigid slab, with imaginary modes and those under 50 cm⁻¹ raised to that, which understates the entropy of what is loosely bound.", "°C": [200, 300, 400], "forward": {"rev-vdW-DF2_zero_point_change_to_the_top_eV": -0.03, "rev-vdW-DF2_prefactor_over_the_top_at_300_°C_per_s": "9.7e+11", "log10_rate_constant_per_s": {"rev-vdW-DF2": [7.5, 8.3, 8.9], "r²SCAN+rVV10": [6.9, 7.8, 8.5], "optB88-vdW": [6.6, 7.6, 8.3], "RPBE": [5.9, 7.0, 7.7], "range": [1.6, 1.3, 1.2], "range_without_RPBE": [0.9, 0.7, 0.6]}}, "backward": {"rev-vdW-DF2_zero_point_change_to_the_top_eV": -0.02, "rev-vdW-DF2_prefactor_over_the_top_at_300_°C_per_s": "5.1e+12", "log10_rate_constant_per_s": {"rev-vdW-DF2": [5.3, 6.6, 7.6], "r²SCAN+rVV10": [4.0, 5.5, 6.6], "optB88-vdW": [5.5, 6.8, 7.7], "RPBE": [4.7, 6.1, 7.1], "range": [1.5, 1.3, 1.1], "range_without_RPBE": [1.5, 1.3, 1.1]}}, "from_the_gas": {"about": "Of an ideal gas that is trapped at every collision, and then either leaves or takes this step, on 15 sites a nm².", "collisions_per_site_and_s_at_10_Pa": [9900.0, 9000.0, 8300.0], "log10_chance_per_collision": {"rev-vdW-DF2": [0.0, 0.0, 0.0], "r²SCAN+rVV10": [0.0, 0.0, 0.0], "optB88-vdW": [0.0, 0.0, 0.0], "RPBE": [0.0, 0.0, 0.0], "range": [0.0, 0.0, 0.0], "range_without_RPBE": [0.0, 0.0, 0.0]}}}, "in_rev-vdW-DF2": {"apart": {"SiF2*": "Si to 1 Nb and 1 Si", "F*": "F to 1 Nb and 1 Si", "SiF*": "Si to 2 Nb and 3 Si"}, "along_the_path": {"before": {"eV_against_the_top_on_the_structures_mesh": -0.25, "parting_F1–Si2_Å": 1.64, "bonded": "Si to 2 Nb and 2 Si"}, "top": {"eV_against_the_top_on_the_structures_mesh": 0.0, "parting_F1–Si2_Å": 1.93, "bonded": "F to 1 Si; Si to 2 Nb and 3 Si"}, "after": {"eV_against_the_top_on_the_structures_mesh": -0.43, "parting_F1–Si2_Å": 3.17, "bonded": "F to 1 Si; Si to 2 Nb and 3 Si"}}, "at_the_top": {"bonds_to_the_slab_Å": {"F1–Si(s)": [1.87], "Si2–Nb(s)": [2.52, 2.73], "Si2–Si(s)": [2.73, 2.77, 2.89]}, "own_bonds_Å": {"F1–Si2": 1.93, "Si2–F3": 1.61}, "bader_charge_e": -0.73, "bader_charges_e": {"F1": -0.9, "Si2": 1.03, "F3": -0.85}, "work_function_eV": {"clean": 4.98, "with_it": 5.14}, "d_band_centre_of_the_bonded_atoms_when_clean_eV": 0.6, "largest_move_of_a_slab_atom_Å": 0.09, "wavenumbers_cm-1": "100i 95 125 140 183 241 279 422 836", "structure_Å": "F1 0.00 0.00 1.21; Si2 -1.27 -1.30 0.56; F3 -1.90 -1.41 2.04; Si(s) 0.92 -0.01 -0.42; Nb(s) -3.02 -1.31 -1.54; Nb(s) 0.03 -2.52 -1.20; Si(s) -2.19 1.15 -0.67; Si(s) -2.39 -3.66 -0.35"}}, "notes": ["No barrier was sought between the gas and its adsorbed state."], "run_times": ["a search for a fragment's poses with the learned potential PET-MAD (90 atoms): 177 s on 16 vCPUs (AMD EPYC).", "a search for a step's saddles with the learned potential PET-MAD (90 atoms): 810 s on 16 vCPUs (AMD EPYC).", "rev-vdW-DF2 search for a saddle and its ends in our DFT code, with the learned potential PET-MAD choosing the steps (90 atoms): 718 s on 16 vCPUs (AMD EPYC).", "rev-vdW-DF2 relaxation of a slab in our DFT code (87 atoms): 33 s on 16 vCPUs (AMD EPYC).", "rev-vdW-DF2 single point on a slab in our DFT code, with a search for lower electronic states, 3 runs (87 to 90 atoms): 16 to 177 s each on 16 vCPUs (AMD EPYC).", "r²SCAN+rVV10 single point on a slab in our DFT code, with a search for lower electronic states, 2 runs (87 to 90 atoms): 103 to 126 s each on 16 vCPUs (AMD EPYC).", "optB88-vdW single point on a slab in our DFT code, with a search for lower electronic states, 2 runs (87 to 90 atoms): 33 to 36 s each on 16 vCPUs (AMD EPYC).", "RPBE single point on a slab in our DFT code, with a search for lower electronic states, 2 runs (87 to 90 atoms): 31 to 33 s each on 16 vCPUs (AMD EPYC).", "searches for saddles and their ends with a learned potential, and not DFT (90 atoms): 25 s on one shared H100.", "rev-vdW-DF2 force constants of an adsorbate by finite differences in our DFT code (90 atoms): 220 s on 16 vCPUs (AMD EPYC)."]}